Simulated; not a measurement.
{"material": "amorphous SiO₂/largely crystalline HfO₂ with an oxide layer of 50% Ra and 50% Th", "family": "dipole layers between amorphous silica and largely crystalline hafnia", "design": {"dopant": "Ra", "codopant": "Th", "share": 50}, "added_cations_1e14_per_cm2": {"Ra": 3.63, "Th": 3.63}, "method": "Learned potentials made this structure. NEP89 quenched the two films, and PET-MAD relaxed them, and then, with every mass set to 25 u, melted the middle of the stack at 5000 K, held it at 3200 K for 4.5 ps, cooled it to 1400 K in 9 ps and then to 100 K, and relaxed it. r²SCAN at 500 eV (PAW, Γ point, dipole correction) then relaxed it for up to 12 steps, towards 0.12 eV/Å. Atoms tagged 0 stayed where the potentials put them, and those tagged 2 moved as one body. The undoped stacks' and crystalline oxides' values were calculated beforehand in the DFT code, with the same PAW files. A threshold shift is the vacuum step of a blank, which is the same stack with a layer of HfO₂, less this stack's.", "check_against_measurements": "This method missed its check: for six elements, differences between mean shifts were 0.32 V off, where 0.25 was allowed and predicting no change gives 0.44. That supports a large change's direction, and not its size. The other quantities are unchecked. No measured shift was compared for Ra. No measured shift was compared for Th.", "limits": "There is no silicon channel, gate metal or fixed charge, and the layer was put at the interface by hand. The potentials have no explicit long-range electrostatics. PET-MAD's energies favour large dipoles more than r²SCAN's do, so it probably exaggerates differences between layers. The slab's free faces can set its gap. The melt's height is fixed by an assumed volume for each oxide, which the added thickness mostly repeats.", "note": "This is one small glass. Its step scatters from glass to glass by 0.6 to 1.2 V, depending on the layer, so only the mean of many is a prediction. A state's shares are as the DFT code divides it among the atoms, and another division would give other shares.", "zero_of_the_shifts": "The blank only adds HfO₂ to HfO₂, which should shift nothing, yet its vacuum step lies 0.26 ± 0.05 V from that of the stack with no layer, for an unknown cause. So the zero of these shifts is unsure by about that much, and those from the blank were mostly more negative than the measured ones.", "threshold_shift_of_all_cells_V": {"mean": -0.759, "standard_error": 0.076, "cells": 128, "mean_from_the_stack_with_no_layer": -0.494}, "r2SCAN": {"vacuum_step_hafnia_less_silica_eV": 0.08, "slab_gap_eV": 3.942, "highest_filled_state_shares": {"O": 0.94, "Si": 0.0, "Hf": 0.03, "Th": 0.01, "Ra": 0.01}, "lowest_empty_state_shares": {"O": 0.47, "Si": 0.13, "Hf": 0.0, "Th": 0.39, "Ra": 0.01}, "threshold_shift_V": -1.497, "largest_force_left_eV_per_angstrom": 0.085, "dopants": {"Ra": {"effective_coordination_number": 6.9, "oxygen_bond_angstrom": 2.825, "share_of_its_oxygens_on_Si": 0.39, "share_of_its_oxygens_on_Hf": 0.7}, "Th": {"effective_coordination_number": 4.79, "oxygen_bond_angstrom": 2.282, "share_of_its_oxygens_on_Si": 0.71, "share_of_its_oxygens_on_Hf": 0.24}}, "Si_O_Si_bridges": 40, "oxygens_on_one_Si": 16, "O_O_bonds": 0}, "structure_from_the_learned_potentials": {"cell_angstrom": [10.5, 10.5, 30.0], "elements": "O O O O O O Si O O O O O Si Si O O Si O O Si O O Si Si O O O Si O Si Si O O O O O Si O O O Si O O Si Si Si O Si Si Si Si Si O O Si Si O O O O O Si O O Si O O O O O O O Hf O Hf Hf O Hf Hf Hf O Hf O O O O O O O Hf Hf O Hf Hf O O O O Hf O O O Hf O O O O Hf O O O O O Hf O O O Hf Hf Hf O Hf O O O Hf Hf O O O O O O O O O O Hf Hf O O O Hf O O Th O O Ra O O Ra Th O O Ra O O O Th O Th O Ra", "tags": "11011101000011110100001111110101011001101010001011111001111110011000000121112121222212212121211121221121211211122111211112222122112212222121112211111111111111111111", "positions_angstrom": [[6.487, 3.829, 11.298], [5.333, 5.129, 13.159], [5.738, 10.232, 6.339], [4.266, 5.102, 10.605], [5.672, 0.965, 13.326], [5.126, 7.38, 11.306], [6.43, 6.566, 7.567], [0.761, 5.22, 11.39], [1.25, 0.537, 7.452], [0.655, 1.933, 5.332], [3.642, 8.702, 6.777], [6.142, 5.999, 9.089], [5.976, 0.648, 11.743], [4.886, 6.468, 10.018], [10.045, 1.344, 9.179], [5.602, 8.336, 13.795], [0.728, 7.141, 7.968], [4.794, 1.062, 10.679], [9.621, 7.134, 5.421], [8.644, 1.46, 8.306], [10.139, 5.967, 7.725], [3.02, 0.403, 5.659], [4.932, 4.28, 11.836], [10.481, 0.166, 16.297], [6.337, 9.603, 11.568], [6.743, 4.676, 15.532], [7.472, 7.313, 12.306], [0.006, 4.014, 12.194], [0.461, 9.756, 5.226], [6.1, 8.178, 12.271], [0.999, 1.764, 8.488], [3.907, 3.101, 12.166], [2.16, 6.698, 7.316], [0.833, 7.22, 9.583], [7.428, 1.38, 11.388], [4.944, 6.432, 6.853], [1.363, 0.512, 5.835], [7.775, 2.583, 9.157], [4.822, 2.803, 14.746], [7.773, 0.113, 8.08], [3.501, 0.642, 9.719], [8.379, 9.39, 5.91], [4.099, 9.672, 15.641], [7.14, 9.61, 6.967], [4.124, 10.233, 6.716], [3.674, 7.267, 7.488], [1.379, 0.589, 17.062], [10.28, 2.947, 6.316], [0.759, 6.85, 11.15], [8.885, 7.844, 13.026], [2.263, 9.313, 11.915], [7.689, 2.879, 10.738], [2.412, 3.733, 14.833], [0.056, 8.493, 7.372], [9.87, 8.713, 5.92], [4.087, 8.678, 14.392], [1.014, 10.275, 12.326], [9.941, 7.413, 11.885], [2.868, 9.859, 10.493], [8.812, 9.439, 13.252], [9.099, 3.44, 11.374], [9.252, 5.818, 6.369], [8.962, 2.128, 6.854], [8.841, 6.912, 14.334], [6.257, 2.032, 14.543], [9.746, 4.379, 5.725], [3.961, 7.389, 9.083], [6.796, 8.162, 7.63], [7.65, 5.815, 6.774], [4.055, 0.388, 8.21], [0.745, 3.134, 7.632], [2.265, 1.744, 9.533], [5.216, 6.696, 23.244], [0.12, 4.79, 19.284], [5.235, 5.914, 18.838], [8.675, 5.632, 19.399], [5.215, 2.812, 24.717], [6.943, 8.405, 20.559], [3.465, 4.108, 24.347], [1.602, 0.749, 19.126], [1.716, 2.813, 24.719], [6.967, 9.359, 24.345], [10.466, 0.329, 22.959], [6.965, 2.858, 22.763], [8.686, 6.913, 21.12], [5.218, 8.064, 24.715], [5.215, 0.004, 24.769], [3.136, 2.037, 18.876], [3.464, 2.857, 22.762], [2.054, 5.598, 19.514], [3.466, 9.358, 24.345], [3.533, 7.118, 19.118], [6.963, 4.108, 24.347], [10.499, 3.21, 20.688], [5.28, 9.522, 20.589], [1.772, 4.168, 20.987], [3.466, 0.33, 22.955], [7.617, 2.598, 13.824], [8.714, 6.694, 23.245], [10.469, 8.109, 22.758], [2.808, 9.68, 19.424], [9.886, 7.255, 18.848], [10.466, 9.356, 24.346], [1.698, 1.605, 21.082], [3.467, 5.581, 22.958], [7.336, 2.011, 18.82], [5.256, 2.08, 21.035], [1.715, 6.694, 23.243], [10.472, 9.126, 15.867], [10.418, 2.015, 19.078], [6.712, 4.481, 19.408], [8.716, 8.063, 24.716], [8.715, 0.005, 24.774], [7.103, 2.927, 20.66], [3.886, 4.686, 19.852], [2.233, 5.412, 17.484], [10.467, 2.856, 22.765], [8.796, 0.43, 19.301], [10.238, 8.22, 20.577], [3.415, 2.913, 20.645], [8.701, 1.656, 21.071], [5.217, 1.445, 23.244], [3.467, 8.108, 22.76], [1.715, 5.254, 24.77], [5.215, 5.254, 24.772], [6.94, 3.49, 17.356], [1.716, 1.444, 23.246], [8.717, 2.814, 24.72], [8.735, 4.209, 20.892], [7.296, 9.66, 18.808], [8.712, 5.254, 24.773], [6.964, 5.58, 22.957], [1.633, 7.175, 20.932], [6.969, 8.109, 22.759], [1.715, 8.063, 24.714], [6.968, 0.332, 22.957], [1.717, 0.004, 24.772], [3.688, 8.361, 20.683], [10.465, 4.108, 24.349], [0.105, 9.854, 19.416], [5.275, 6.954, 21.047], [8.652, 9.488, 20.904], [8.718, 1.446, 23.248], [10.463, 5.581, 22.959], [10.493, 1.159, 14.926], [2.91, 2.055, 13.75], [3.361, 9.517, 13.112], [9.885, 4.471, 13.595], [5.078, 0.331, 17.937], [3.393, 7.254, 14.726], [5.081, 4.114, 17.505], [0.341, 3.773, 16.631], [7.664, 4.955, 13.645], [9.182, 0.454, 17.215], [5.107, 6.67, 16.98], [8.068, 8.151, 16.67], [1.971, 7.717, 11.808], [8.498, 4.732, 17.528], [6.68, 1.755, 16.089], [4.288, 5.158, 15.587], [0.848, 2.641, 12.425], [9.698, 0.92, 12.917], [7.028, 6.996, 19.025], [2.074, 8.101, 16.961]]}, "structure_after_r2SCAN": {"cell_angstrom": [10.5, 10.5, 30.0], "elements": "O O O O O O Si O O O O O Si Si O O Si O O Si O O Si Si O O O Si O Si Si O O O O O Si O O O Si O O Si Si Si O Si Si Si Si Si O O Si Si O O O O O Si O O Si O O O O O O O Hf O Hf Hf O Hf Hf Hf O Hf O O O O O O O Hf Hf O Hf Hf O O O O Hf O O O Hf O O O O Hf O O O O O Hf O O O Hf Hf Hf O Hf O O O Hf Hf O O O O O O O O O O Hf Hf O O O Hf O O Th O O Ra O O Ra Th O O Ra O O O Th O Th O Ra", "tags": "11011101000011110100001111110101011001101010001011111001111110011000000121112121222212212121211121221121211211122111211112222122112212222121112211111111111111111111", "positions_angstrom": [[6.383, 3.797, 11.159], [5.264, 5.11, 13.033], [5.738, 10.232, 6.339], [4.183, 5.074, 10.521], [5.712, 0.947, 13.236], [5.057, 7.341, 11.308], [6.43, 6.566, 7.567], [0.726, 5.265, 11.324], [1.25, 0.537, 7.452], [0.655, 1.933, 5.332], [3.642, 8.702, 6.777], [6.142, 5.999, 9.089], [5.972, 0.656, 11.655], [4.858, 6.439, 10.012], [10.043, 1.335, 9.171], [5.629, 8.431, 13.699], [0.728, 7.141, 7.968], [4.787, 1.099, 10.615], [9.621, 7.134, 5.421], [8.644, 1.46, 8.306], [10.139, 5.967, 7.725], [3.02, 0.403, 5.659], [4.837, 4.228, 11.754], [10.531, 0.301, 16.068], [6.257, 9.607, 11.386], [6.714, 4.716, 15.352], [7.449, 7.368, 12.115], [-0.031, 4.045, 12.109], [0.461, 9.756, 5.226], [6.068, 8.214, 12.166], [0.999, 1.764, 8.488], [3.84, 3.034, 12.081], [2.16, 6.698, 7.316], [0.85, 7.264, 9.557], [7.426, 1.376, 11.272], [4.944, 6.432, 6.853], [1.363, 0.512, 5.835], [7.763, 2.605, 9.088], [4.802, 2.796, 14.641], [7.773, 0.113, 8.08], [3.491, 0.664, 9.702], [8.379, 9.39, 5.91], [4.066, 9.873, 15.439], [7.14, 9.61, 6.967], [4.124, 10.233, 6.716], [3.674, 7.267, 7.488], [1.432, 0.696, 16.842], [10.28, 2.947, 6.316], [0.757, 6.89, 11.122], [8.834, 7.92, 12.878], [2.25, 9.342, 11.839], [7.634, 2.904, 10.67], [2.402, 3.755, 14.727], [0.056, 8.493, 7.372], [9.87, 8.713, 5.92], [4.102, 8.791, 14.271], [0.999, 10.295, 12.232], [9.921, 7.497, 11.768], [2.836, 9.864, 10.399], [8.711, 9.513, 13.068], [9.027, 3.54, 11.266], [9.252, 5.818, 6.369], [8.962, 2.128, 6.854], [8.778, 6.995, 14.18], [6.248, 2.079, 14.413], [9.746, 4.379, 5.725], [3.961, 7.389, 9.083], [6.796, 8.162, 7.63], [7.65, 5.815, 6.774], [4.055, 0.388, 8.21], [0.745, 3.134, 7.632], [2.27, 1.774, 9.502], [5.269, 6.854, 23.008], [0.193, 4.931, 19.049], [5.302, 6.069, 18.645], [8.749, 5.769, 19.146], [5.268, 2.97, 24.481], [7.012, 8.552, 20.313], [3.518, 4.266, 24.111], [1.648, 0.894, 18.91], [1.769, 2.97, 24.483], [7.02, 9.517, 24.109], [10.519, 0.487, 22.723], [7.018, 3.016, 22.527], [8.753, 7.052, 20.885], [5.271, 8.222, 24.479], [5.268, 0.162, 24.533], [3.16, 2.203, 18.648], [3.517, 3.015, 22.526], [2.127, 5.727, 19.279], [3.519, 9.516, 24.109], [3.572, 7.254, 18.898], [7.016, 4.266, 24.111], [10.554, 3.36, 20.452], [5.332, 9.644, 20.349], [1.832, 4.31, 20.758], [3.519, 0.488, 22.719], [7.555, 2.676, 13.623], [8.767, 6.852, 23.009], [10.522, 8.266, 22.522], [2.862, 9.832, 19.213], [9.968, 7.407, 18.612], [10.519, 9.514, 24.11], [1.751, 1.749, 20.857], [3.52, 5.739, 22.722], [7.39, 2.136, 18.617], [5.308, 2.226, 20.801], [1.768, 6.852, 23.007], [10.51, 9.31, 15.508], [10.47, 2.159, 18.849], [6.769, 4.623, 19.194], [8.769, 8.221, 24.48], [8.768, 0.163, 24.538], [7.161, 3.073, 20.428], [3.951, 4.836, 19.662], [2.374, 5.497, 17.252], [10.52, 3.014, 22.529], [8.845, 0.56, 19.082], [10.3, 8.358, 20.348], [3.472, 3.056, 20.41], [8.76, 1.805, 20.849], [5.27, 1.603, 23.008], [3.52, 8.265, 22.524], [1.768, 5.412, 24.534], [5.268, 5.412, 24.536], [6.962, 3.623, 17.155], [1.769, 1.602, 23.01], [8.77, 2.971, 24.484], [8.797, 4.353, 20.645], [7.358, 9.787, 18.612], [8.765, 5.412, 24.537], [7.017, 5.738, 22.721], [1.688, 7.307, 20.718], [7.022, 8.267, 22.523], [1.768, 8.22, 24.478], [7.021, 0.49, 22.721], [1.77, 0.161, 24.536], [3.734, 8.499, 20.448], [10.518, 4.266, 24.113], [0.173, 10.0, 19.226], [5.333, 7.096, 20.808], [8.716, 9.63, 20.694], [8.771, 1.603, 23.012], [10.516, 5.738, 22.723], [10.552, 1.372, 14.761], [2.876, 2.01, 13.762], [3.403, 9.595, 12.956], [9.852, 4.497, 13.507], [5.113, 0.486, 17.833], [3.4, 7.378, 14.6], [5.106, 4.235, 17.35], [0.377, 3.798, 16.501], [7.621, 5.028, 13.496], [9.248, 0.552, 17.011], [5.17, 6.788, 16.787], [8.068, 8.321, 16.473], [1.969, 7.739, 11.781], [8.542, 4.838, 17.31], [6.746, 1.834, 15.931], [4.174, 5.253, 15.51], [0.786, 2.66, 12.262], [9.68, 0.97, 12.808], [7.103, 7.128, 18.797], [2.07, 8.305, 16.824]]}, "run_times": ["melt and quench of 2 cells with the learned potential PET-MAD, 64 runs (164 atoms): 2,146 to 8,077 s each on 4 vCPUs (AMD EPYC, Intel Xeon).", "r²SCAN relaxation, 128 runs (164 atoms): 296 to 2,464 s each on 16 vCPUs (AMD EPYC, Intel Xeon).", "HSE06 single point, 4 runs (164 atoms): 992 to 1,272 s each on 16 vCPUs (Intel Xeon)."]}